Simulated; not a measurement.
{"formula": "Nb2InB", "space_group": "R-3m", "property": "plasma frequency and Fermi velocity", "method": {"name": "r²SCAN", "program": "The DFT code and BoltzTraP2 26.3.1", "known_error": "In our tests on 28 metals, its plasma frequencies missed the measured ones by 13% in the median and were mostly too high, most of all in the magnets Fe and FeSn, at 1.7 and 2.6 times the measured."}, "notes": ["BoltzTraP2 interpolated the bands from 2317 irreducible k-points. The sums over the Fermi surface are at 300 K, without spin–orbit coupling. The plasma frequency is Drude's, unscreened. All electrons are taken to have one mean free path λ, which isn't calculated. Correlations that make electrons heavier are left out."], "values": {"plasma_frequency_eV": 2.67, "rms_fermi_velocity_1e5_m_per_s": 4.55, "resistivity_times_mean_free_path_1e-16_ohm_m2": 33.6, "lowest_plasma_frequency_eV": 2.66, "highest_plasma_frequency_eV": 2.67, "resistivity_times_mean_free_path_along_best_axis_1e-16_ohm_m2": 32.5, "resistivity_times_mean_free_path_along_worst_axis_1e-16_ohm_m2": 36.0}, "structure": {"cell": {"a": 3.225, "c": 22.031}, "sites": [["Nb", "6c", 0, 0, 0.2231], ["In", "3a", 0, 0, 0], ["B", "3b", 0, 0, 0.5]], "relaxed_in": "r²SCAN", "starting_structure": "a calculated one from the Alexandria database"}, "ground_state": {"method": "r²SCAN", "program": "dft", "energy_above_hull_meV_per_atom": 73, "magnetic_order": "none"}, "notes_on_the_results": {"notes": ["The plasma frequency is 2.67 eV in the ab plane and 2.66 along c, with a root mean square of 2.67. On their own k-mesh, these sums have 0.22 states per eV and atom at the Fermi level.", "The resistivity times λ is 32.5 × 10⁻¹⁶ Ω m² in the ab plane and 36.0 along c, with a harmonic mean of 33.6.", "The remaining notes are on the crystal's structure and ground state.", "Another structure of this formula, one from OQMD in space group P6_3/mmc, lies 54 meV per atom below the crystal."]}, "run_times": {"this_property": ["r²SCAN single point with band energies, 5 runs (4 atoms, 722 k-points): from 12 s to 19 s (both of those: bands at 320 k-points) on 4 vCPUs (Intel Xeon), summing to 80 s.", "r²SCAN single point with band energies, 2 runs (4 atoms, 722 k-points): 9 s (bands at 1,030 k-points) and 18 s (bands at 2,317 k-points) on 16 vCPUs (Intel Xeon).", "BoltzTraP2, band interpolation and Boltzmann transport, 4 runs (4 atoms, 3 bands): from 7 s (144 irreducible k-points) to 33 s (2,317 irreducible k-points) on 4 vCPUs (Intel Xeon), summing to 61 s.", "Together these used 17 vCPU-minutes."]}}